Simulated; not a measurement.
{"formula": "GeSe2", "space_group": "Fdd2", "property": "Seebeck coefficient against doping and temperature", "of": {"carriers": "electrons"}, "method": {"name": "Boltzmann equation at a constant relaxation time, on r²SCAN's bands with spin–orbit coupling and without rVV10", "program": "The DFT code and BoltzTraP2 26.3.1", "known_error": "In our only tests with gaps over 1 eV in r²SCAN, on three oxides and TiCoSb, whose gaps reach 2.2 eV, it fell short of all 14 measured coefficients, typically by a third. Our checks add no k-points between the lines that a note describes, so a value can occasionally be off by several times what they show, above all where many bands cross near an edge, as in a supercell."}, "notes": ["Each mass is that of one parabolic band with as many electrons and the same conductivity or Seebeck coefficient.", "The values without an axis are for grains of all orientations side by side.", "While one sign of carrier conducts, the coefficient depends on how the relaxation time changes with energy, and not on its length. The second set of values has scattering in proportion to the density of states, which in doped crystals missed measurements by more, nearly always falling short, and sometimes had the wrong sign.", "The highest power factor is sought among the dopings of 10¹⁷ to 10²¹ per cm³ that give the coefficient the carriers' own sign, and leave the Fermi level within 0.5 eV of the gap.", "Doping only moves the Fermi level in the static crystal's bands, which is crude at 10²¹ per cm³. Phonon drag and polarons are left out, and whether the crystal can be so doped or so heated isn't calculated.", "The remaining notes are on the crystal's structure and ground state.", "The gap in r²SCAN+rVV10 is typically 20 to 30% too narrow, by our tests."], "caution": "The crystal's structure or ground state is in some doubt; see the notes after the results.", "values": {"net_doping_per_cm3": [1e+18, 1e+19, 1e+20, 1e+21], "seebeck_coefficient_microvolt_per_K": {"300 K": [-599, -401, -203, -33], "600 K": [-654, -455, -256, -71], "900 K": [-688, -490, -291, -103]}, "seebeck_coefficient_with_scattering_by_density_of_states_microvolt_per_K": {"300 K": [-590, -393, -199, -15], "600 K": [-639, -440, -240, -36], "900 K": [-662, -463, -264, -59]}, "seebeck_coefficient_by_axis_microvolt_per_K": {"a": {"300 K": [-593, -395, -196, -40], "600 K": [-653, -455, -257, -84], "900 K": [-695, -497, -300, -119]}, "b": {"300 K": [-603, -405, -207, null], "600 K": [-647, -448, -247, -49], "900 K": [-672, -473, -274, -78]}, "c": {"300 K": [-605, -407, -211, -39], "600 K": [-665, -467, -268, -73], "900 K": [-696, -497, -298, -102]}}, "conductivity_over_relaxation_time_1e18_per_ohm_m_s": {"300 K": [0.018, 0.18, 1.8, 17], "600 K": [0.019, 0.19, 1.9, 17], "900 K": [0.018, 0.18, 1.8, 15]}, "conductivity_over_relaxation_time_by_axis_1e18_per_ohm_m_s": {"a": {"300 K": [0.024, 0.24, 2.4, 23], "600 K": [0.024, 0.24, 2.4, 22], "900 K": [0.023, 0.23, 2.3, 21]}, "b": {"300 K": [0.018, 0.18, 1.9, null], "600 K": [0.018, 0.18, 1.8, 14], "900 K": [0.017, 0.17, 1.6, 12]}, "c": {"300 K": [0.012, 0.12, 1.2, 15], "600 K": [0.013, 0.13, 1.4, 14], "900 K": [0.013, 0.13, 1.3, 12]}}, "undoped_seebeck_coefficient_microvolt_per_K": {"900 K": -839}, "undoped_seebeck_coefficient_with_scattering_by_density_of_states_microvolt_per_K": {"900 K": -1041}, "undoped_seebeck_coefficient_by_axis_microvolt_per_K": {"a": {"900 K": -856}, "b": {"900 K": -819}, "c": {"900 K": -837}}, "undoped_conductivity_over_relaxation_time_1e18_per_ohm_m_s": {"900 K": 0.00014}, "undoped_conductivity_over_relaxation_time_by_axis_1e18_per_ohm_m_s": {"a": {"900 K": 0.00019}, "b": {"900 K": 0.00014}, "c": {"900 K": 0.00011}}, "undoped_carriers_of_each_sign_per_cm3": {"900 K": 7300000000000000.0}, "fermi_level_above_the_conduction_band_bottom_eV": {"300 K": [-0.12, -0.06, 0.01, 0.2], "600 K": [-0.28, -0.16, -0.03, 0.19], "900 K": [-0.46, -0.28, -0.09, 0.17]}, "conductivity_mass_in_electron_masses": {"300 K": [1.6, 1.6, 1.5, 1.6], "600 K": [1.5, 1.5, 1.5, 1.7], "900 K": [1.6, 1.6, 1.6, 1.9]}, "seebeck_mass_in_electron_masses": {"300 K": [2.3, 2.3, 2.1, 1.1], "600 K": [1.7, 1.7, 1.7, 1.2], "900 K": [1.5, 1.5, 1.5, 1.2]}, "highest_power_factor_over_relaxation_time_1e10_W_per_m_K2_s": {"300 K": 8.0, "600 K": 15, "900 K": 20}, "doping_at_that_power_factor_per_cm3": {"300 K": 2e+20, "600 K": 3e+20, "900 K": 4e+20}, "seebeck_coefficient_at_that_power_factor_microvolt_per_K": {"300 K": -164, "600 K": -173, "900 K": -174}, "gap_of_these_bands_eV": 1.84}, "structure": {"cell": {"a": 12.382, "b": 23.671, "c": 7.163}, "sites": [["Ge", "8a", 0, 0, 0], ["Ge", "16b", 0.1235, 0.1383, -0.0163], ["Se", "16b", 0.0484, 0.0746, 0.2051], ["Se", "16b", 0.0579, 0.1288, 0.6748], ["Se", "16b", 0.0866, 0.2306, 0.0891]], "relaxed_in": "r²SCAN+rVV10", "starting_structure": "a calculated one from the Materials Project"}, "ground_state": {"method": "r²SCAN+rVV10", "program": "dft", "energy_above_hull_meV_per_atom": 11, "magnetic_order": "none"}, "notes_on_the_results": {"notes": ["The bands have a gap of 1.84 eV, against a gap of 1.85 eV without spin–orbit coupling.", "Within 0.3 eV of their bottom, the conduction bands have minima at a point near k = (0.02, 0.32, 0.15) (one valley, with one spin), at Γ (one valley, with one spin, 0.01 eV higher), at a point near k = (0, 1, 0.13) (2 valleys, with one spin, 0.19 eV higher) and at Γ (one valley, 0.24 eV higher). Here k is in the reciprocal axes of the conventional cell. Valleys with a barrier of under 15 meV between them count as one. Where the coupling parts the spins, a valley that is named for a point may lie beside it. Where two bands cross, the interpolation can make the crossing look like a valley.", "The sums count the calculated bands' states within 1.2 eV of the band edges, with BoltzTraP2's limit on the Fermi function's argument (fd._FD_XMAX) set to 60. For the second set, our script finds the mean squared velocity at each energy in bins of 0.005 meV, on up to eight randomly shifted k-meshes.", "BoltzTraP2 interpolated the bands from 286 k-points that symmetry leaves distinct, and misses further points near the edges by about 2 meV. The crystal's lattice planes lie up to 11.8 Å apart, so each k-point near a band edge was put on a line of 12 across the zone, at right angles to those planes. As a check, the sums were repeated with lines of half as many, and with a Fourier series that is smoother from one line to the next, each time with other random shifts. That changes the given tables of Seebeck coefficients and conductivities by 5% or less, with a coefficient's size taken as at least 86 μV/K and at most 500. Any that it changes by over 5%, or doesn't give, is null, as is an axis's coefficient wherever its conductivity is. So is any mass or power factor that rests on one, or itself changes by over 10%, or whose best doping isn't settled.", "The undoped values hang on the gap, and the coefficient above all on the assumption that electrons and holes have the same relaxation time. At 900 K they hold only for a perfect crystal, since a real one's defects can outnumber so few carriers. At 300 and 600 K so few carriers cross the gap that they aren't given.", "The remaining notes are on the crystal's structure and ground state.", "The crystal lies 11 meV per atom above another structure of this formula, one from the Materials Project in space group I-42d."]}, "run_times": {"this_property": ["r²SCAN single point, 2 runs (18 atoms): 23 s (21 k-points) and 60 s (81 k-points) on 4 vCPUs (Intel Xeon 6975P-C).", "r²SCAN single point with band energies, 4 runs (18 atoms, 21 k-points): from 23 s (bands at 10 k-points) to 74 s (bands at 20 k-points) on 4 vCPUs, summing to 3.2 min.", "r²SCAN+SOC single point with band energies, 5 runs (18 atoms, 21 k-points): from 49 s (bands at 20 k-points) to 6.7 min (bands at 96 k-points) on 16 vCPUs, summing to 15 min.", "BoltzTraP2, band interpolation and Boltzmann transport, 3 runs (18 atoms, 36 bands): from 15 s (286 irreducible k-points) to 25 s (203 irreducible k-points) on 4 vCPUs (AMD EPYC), summing to 57 s.", "BoltzTraP2, band interpolation and search for valleys (18 atoms, 36 bands, 99 irreducible k-points): 4 s on 4 vCPUs (AMD EPYC).", "Together these used 4.2 vCPU-hours."]}}